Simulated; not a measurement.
{"formula": "TiS", "space_group": "Pnma", "property": "orbital make-up of the electronic states", "method": {"name": "r²SCAN, with Löwdin's projections of the states", "program": "our DFT code", "known_error": "In our tests on 61 crystals, our DFT code and VASP agreed within 0.05 eV on a centre and 1 point on a share nine times in ten, but another choice of orbitals often changes a share by 10 to 60% of itself, and typically moves a centre by 0.1 eV, or by 0.3 for an early metal's d and 0.7 for a metal's p."}, "notes": ["Our DFT code projects the states on free atoms' orbitals, made orthogonal by Löwdin's method, and our own script averages over energy, so counts and shares are approximate.", "A shell's centre is the mean energy of the middle 80% of its filled states, over all its element's atoms, and its marks are the means around their 10% and 90% points. Its count includes its share of the bonds, so a formally empty shell has one too.", "Energies are from the Fermi level, and states are counted down to −17 eV. A shell may have gaps between its marks, so its centre is a mean and needn't be a level. Weight in a distant band can pull a mark far out, and the centre too.", "Densities of states are of both spins, and are converged to about 5%, except beside narrow peaks and in dips. Those at the Fermi level are averaged over about 0.1 eV, so beside a steep edge they take in its tail.", "The rest of the states lies in shells that aren't named, such as most elements' outer s, or in no orbital, as between the atoms. Most metals' empty p shells aren't projected on, so their neighbours' counts and shares take in part of that weight."], "structure": {"cell": {"a": 6.22, "b": 3.322, "c": 5.88}, "sites": [["Ti", "4c", 0.0038, 0.25, 0.2047], ["S", "4c", 0.2271, 0.25, 0.5833]], "relaxed_in": "r²SCAN", "starting_structure": "a calculated one from the Open Quantum Materials Database"}, "values": {"filled_shells": {"Ti 3d": {"electrons_per_atom": 3.0, "centre_eV": -2.49, "lower_mark_eV": -7.7, "upper_mark_eV": -0.3}, "S 3p": {"electrons_per_atom": 4.6, "centre_eV": -5.33, "lower_mark_eV": -7.1, "upper_mark_eV": -3.7}}, "states_at_the_fermi_level_per_eV_per_atom": 0.44, "mean_states_per_eV_per_atom_in_ranges_from_the_fermi_level": {"−1.5 to 0 eV": 0.62, "−0.3 to 0 eV": 0.46, "0 to 0.3 eV": 0.49, "0 to 1.5 eV": 0.78}, "shares_at_the_fermi_level_percent": {"Ti 3d": 89, "S 3p": 5, "the rest": 5}, "states_at_the_fermi_level_per_eV_per_atom_of_its_element": {"Ti 3d": 0.78, "S 3p": 0.045}}, "ground_state": {"method": "r²SCAN", "program": "our DFT code", "energy_above_hull_meV_per_atom": 59, "magnetic_order": "none"}, "notes_on_the_results": {"notes": ["Within 1.5 eV of the Fermi level the density of states, per eV and atom and averaged over about 0.1 eV, is highest (1.02) at −0.60 eV. It stays above half of that from −1.18 to −0.33 eV. Within 1.5 eV of the Fermi level it is lowest (0.35) at the lower end of that range.", "The remaining notes are on the crystal's structure and ground state.", "The crystal lies 59 meV per atom above another structure of this formula, one from the Materials Project in space group P-6m2."]}, "run_times": {"this_property": ["Our DFT code, r²SCAN single point with density of states (8 atoms, 396 k-points, 2,420-point k-mesh for the density of states): 16 s on 16 vCPUs (AMD EPYC)."]}}